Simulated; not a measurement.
{"formula": "La6RuBi2", "space_group": "P-62m", "property": "Bader charges", "method": {"name": "r²SCAN+rVV10, with Bader's analysis of the density", "program": "our DFT code", "known_error": "In our tests on over 100 crystals, our DFT code's and VASP's mean charges of an element differed by 0.01 e in the median, and by about 0.3 e at most, in perchlorates, where our DFT code's match a calculation with all the electrons."}, "notes": ["Sites are numbered by element in the order of the structure's list, and are given only where an element's atoms differ by 0.05 e or more.", "A range is over the atoms of one site, which the magnetic order or its distortion makes unlike.", "A Bader charge is not an oxidation state: in a salt it's usually smaller, and in an alloy it also counts how the atoms share the space.", "Our own script averages the atoms' charges, and gives any maximum of the density on a bond between two like atoms of a non-metal or metalloid to those atoms.", "Electrons between the atoms, as in an electride, count as an atom's unless the density has a maximum there.", "The values leave out spin–orbit coupling.", "The remaining notes are on the crystal's structure and ground state.", "r²SCAN+rVV10 can give a metal moments that are too large, or that the real one lacks, and can choose the wrong order."], "caution": "The crystal's structure or ground state is in some doubt; see the notes after the results.", "values": {"mean_charges_e": {"La": 0.91, "Ru": -2.07, "Bi": -1.71}, "charges_of_unlike_sites_e": {"La1": 1.02, "La2": {"from": 0.78, "to": 0.85}}, "mean_basin_volumes_Å3": {"La": 28.4, "Ru": 31.8, "Bi": 42.1}}, "structure": {"cell": {"a": 8.818, "c": 4.255}, "sites": [["La", "3f", 0.4061, 0, 0], ["La", "3g", 0.7684, 0, 0.5], ["Ru", "1a", 0, 0, 0], ["Bi", "2d", "1/3", "2/3", 0.5]], "relaxed_in": "r²SCAN+rVV10", "starting_structure": "a calculated one, made by putting other elements into a structure from the Materials Project or the Crystallography Open Database and relaxing it with the learned potential PET-OMat"}, "ground_state": {"method": "r²SCAN+rVV10", "program": "our DFT code", "energy_above_hull_meV_per_atom": 50, "magnetic_order": "ferromagnetic"}, "notes_on_the_results": {"notes": ["The remaining notes are on the crystal's structure and ground state.", "In its magnetic order, a distortion strains the crystal by up to 0.6% and shifts atoms by up to 0.07 Å, which is averaged out in the structure that is given."]}, "run_times": {"this_property": ["Our DFT code, r²SCAN+rVV10 single point with Bader charges, 2 runs (9 atoms, 432 k-points, spin-polarised): 90 s to 7.2 min each on 16 vCPUs (AMD EPYC)."]}}